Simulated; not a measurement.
{"formula": "Na3PuHf2Te6", "space_group": "C2/m", "property": "relaxed structure and formation energy", "method": {"name": "r²SCAN+rVV10", "program": "dft", "known_error": "On compounds of Pa to Cm in our tests, with or without rVV10, it missed over 50 measured formation enthalpies by 0.07 to 0.08 eV per atom and 147 volumes by 2.2% on average."}, "notes": ["A learned potential took the relaxation's first steps, and DFT finished it. No distortion of lower symmetry was looked for, except any that an order of spins or orbitals brings, so the crystal may be unstable against one.", "The values with spin–orbit coupling rest on a further run, with no atom moved and the spins started along c. All the others leave it out. With Pa to Cm we haven't tested the coupling's effect on the formation energy against measurement, and it can differ much between functionals and between programs.", "The hull is built from a list of measured and predicted phases of these elements, in the same method. Most of those were relaxed by a learned potential and then loosely by DFT, which in a few left the potential's cell as it was.", "In our tests the cohesive energies of 22 transition metals missed by 0.4 eV per atom on average, and a compound carries its elements' errors in proportion.", "In our tests the cohesive energies of Th to Cm missed by up to 1 eV per atom.", "The density takes Pu's mass number as 244.", "The states at the Fermi level are averaged over about 0.1 eV.", "A label such as Na1 counts that element's sites, in the structure's order.", "Our list of phases has no other structure of this formula, so none was compared.", "A partly filled 5f shell has several states in r²SCAN, and a calculation can end in one that is up to 0.1 eV per atom above the lowest, with another gap and another ranking of the magnetic orders. In our tests, r²SCAN's volumes for metals with moments on plutonium ran from 6% too small to 10% too large.", "The moments on plutonium are the spins alone, without the orbital moment, which opposes the spin and is usually as large or larger. The real moments on plutonium, and their order, may be quite different, and in many such metals they vanish. With five 5f electrons plutonium's real moment is about 1 μB at most, and with six it is zero, so a larger spin here doesn't mean a larger real moment.", "Plutonium has no stable isotope, so this crystal is radioactive.", "DFT can miss strong correlation in the 5f bands of plutonium, so the real states at the Fermi level may be quite different.", "r²SCAN+rVV10 can give a metal moments that are too large, or that the real one lacks, and can choose the wrong order."], "values": {"formation_energy_eV_per_atom": -1.111, "energy_above_hull_meV_per_atom": 27, "cohesive_energy_eV_per_atom": 4.07, "band_gap_eV": 0.0, "states_at_fermi_level_per_eV_per_atom": 0.33, "unenhanced_sommerfeld_coefficient_mJ_per_K2_per_mol_of_atoms": 0.77, "density_g_per_cm3": 6.83, "volume_Å3_per_atom": 29.1, "magnetic_order": "antiferromagnetic", "kind_of_order_is_decided_in_this_method": true, "net_moment_μB_per_formula_unit": 0.0, "formation_energy_with_spin_orbit_eV_per_atom": -1.089, "band_gap_with_spin_orbit_eV": 0.0, "states_at_fermi_level_with_spin_orbit_per_eV_per_atom": 0.4, "dimensions_of_bonding": 3, "is_polar": false, "nearest_neighbours_Å": {"Hf–Te": 2.91, "Na–Te": 3.07, "Pu–Te": 3.12}, "neighbours": {"Na1": "6 Te (2 at 3.07 and 4 at 3.23 Å) [NaTe₆ octahedron, angles 81 to 99°]", "Na2": "6 Te (2 at 3.12, 2 at 3.18 and 2 at 3.25 Å) [NaTe₆ octahedron, angles 80 to 102°]", "Pu": "6 Te (2 at 3.12 and 4 at 3.13 Å) [PuTe₆ octahedron]", "Hf": "6 Te (2 at 2.91 and 4 at 2.93 Å) [HfTe₆ octahedron, angles 86 to 96°]", "Te1": "2 Hf at 2.93 Å, 3 Na (1 at 3.07 and 2 at 3.18 Å) and 1 Pu at 3.12 Å", "Te2": "2 Hf at 2.91 and 2.93 Å, 3 Na (1 at 3.12, 1 at 3.23 and 1 at 3.25 Å) and 1 Pu at 3.13 Å"}, "lowest_mixture_of_other_formulas": [{"formula": "Na2HfTe3", "space_group": "C2/m", "share_of_atoms": 0.667, "formation_energy_eV_per_atom": -1.092, "structure_is_from": "Alexandria"}, {"formula": "Pu3Te4", "space_group": "I-43d", "share_of_atoms": 0.13, "formation_energy_eV_per_atom": -1.486, "structure_is_by_analogy": true}, {"formula": "NaPuTe2", "space_group": "R-3m", "share_of_atoms": 0.111, "formation_energy_eV_per_atom": -1.364, "structure_is_from": "Alexandria"}, {"formula": "Hf3Te2", "space_group": "I4/mmm", "share_of_atoms": 0.093, "formation_energy_eV_per_atom": -0.709, "structure_is_from": "the Materials Project"}], "energy_above_that_mixture_meV_per_atom": 27}, "structure": {"cell": {"a": 7.339, "b": 12.726, "c": 7.875, "beta": 108.27}, "sites": [["Na", "2a", 0, 0, 0], ["Na", "4g", 0, 0.3426, 0], ["Pu", "2d", 0, 0.5, 0.5], ["Hf", "4h", 0, 0.1688, 0.5], ["Te", "4i", 0.22, 0, 0.7272], ["Te", "8j", 0.2446, 0.1776, 0.2694]], "relaxed_in": "r²SCAN+rVV10", "before_relaxation": {"source": "a calculated one from the Alexandria database", "space_group": "C2/m", "cell": {"a": 7.338, "b": 12.74, "c": 8.049, "beta": 107.88}, "sites": [["Na", "2a", 0, 0, 0], ["Na", "4g", 0, 0.3422, 0], ["Pu", "2d", 0, 0.5, 0.5], ["Hf", "4h", 0, 0.169, 0.5], ["Te", "4i", 0.22, 0, 0.724], ["Te", "8j", 0.2463, 0.177, 0.2726]]}}, "notes_on_the_results": {"notes": ["Through its 6 Te, each Na shares edges with 6 Na, 2 Pu and 4 Hf, and corners with 2 Pu and 4 Hf. Through its 6 Te, Pu shares edges with 6 Na and 6 Hf, and corners with 6 Na. Through its 6 Te, Hf shares edges with 6 Na, 3 Pu and 3 Hf, and corners with 6 Na.", "The formation energy is relative to bcc Na, distorted δ-Pu (not its usual form, antiferromagnetic in r²SCAN+rVV10, unlike the real metal), hcp Hf and trigonal Te."]}, "run_times": {"relaxation_and_ground_state": ["The learned potential PET-OMat, first guess at the structure, which DFT may not use (12 atoms): 8 s on 4 vCPUs (Intel Xeon).", "r²SCAN+rVV10 single point (12 atoms, 30 k-points, spin-polarised): 2.4 min on 4 vCPUs (Intel Xeon).", "r²SCAN+rVV10 single point, 14 runs (spin-polarised): from 48 s (12 atoms, 180 k-points, light settings) to 20 min (24 atoms, 147 k-points) on 16 vCPUs (Intel Xeon), summing to 56 min.", "r²SCAN+rVV10 relaxation (12 atoms, 108 k-points, spin-polarised, 6 steps): 7.8 min on 16 vCPUs (Intel Xeon).", "r²SCAN+rVV10 single point with band energies (24 atoms, 147 k-points, bands at 120 k-points, spin-polarised): 17 min on 16 vCPUs (Intel Xeon).", "r²SCAN+rVV10 single point with density of states (24 atoms, 30 k-points, 240-point k-mesh for the density of states, spin-polarised): 4.7 min on 16 vCPUs (Intel Xeon).", "r²SCAN+rVV10+SOC single point with density of states (24 atoms, 30 k-points, 240-point k-mesh for the density of states): 39 min on 16 vCPUs (Intel Xeon).", "Together these used 33 vCPU-hours."]}}